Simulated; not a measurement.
{"property": "core-level binding energies and their shifts (XPS)", "surface": "bare Ta(110)", "species": "SF6 (sulfur hexafluoride), after a reaction on the surface. It is split into FS (bonded to the surface's Ta) and 5 × F (bonded to the surface's Ta). Within the adsorbate 5 S–F bonds opened.", "structure_from": "r²SCAN+rVV10 in our DFT code relaxed it, after a search with a learned potential. That search was for the whole adsorbate and met this product on the way, so other products may lie lower, and the barrier to it wasn't calculated. In that functional it lies at -16.81 eV from the clean slab and the free adsorbate.", "series": ["Core levels of the products of the adsorption of fluorinating gases on bare Ta(110), changing the gas", "Core levels of the products of the adsorption of the compounds MF6 on bare Ta(110), changing the central atom M", "Core levels of the products of the adsorption of SF6 on the close-packed faces of bare metals, changing the metal"], "slab": "The slab was cut from the bulk crystal, with 4 atomic layers. The lowest 2 are held at the bulk's places. Here its cell has 64 Ta, S and 6 F in all, on 1.23 nm², which makes 0.81 of the added species per nm².", "definition": "A binding energy is the energy that takes one electron out of that atom's core shell, with the other electrons relaxed and the nuclei held, as in the main line of an X-ray photoelectron spectrum (XPS). It counts from the Fermi level. For a shift from a gas, the clean face's work function is added. A shift is this line less the other, so that a positive one is a higher binding energy. Its initial-state part is the change in the depth of the shell's Kohn–Sham level without a hole, and its final-state part is the rest, which is negative where the hole is better screened. Satellites, multiplets and vibrations are left out.", "method": "Plane-wave PAW DFT in VASP 6.6.1, in r²SCAN, RPBE and PBEsol, all on that one structure, with a cutoff of 450 eV, real-space projectors, Gaussian smearing of 0.15 eV, a shifted 3×3 mesh, and the Coulomb kernel cut off across the vacuum. The PAW files are Ta_pv, S_GW and F. Each energy is the difference of two self-consistent total energies, with and without the hole (ΔSCF). The hole is spherical and has no spin, and the rest of the core is frozen. The runs have no spin. The electron goes to the Fermi level. Our own classical correction, for a charge and its mirror image with the calculated dipole, takes out the repulsion of the hole's periodic images. Charges are Bader's, from critic2, and count the hole's own. They're only a rough guide to a shift, since a hole makes its atom's basin swell, and the border between two atoms of one element moves easily. So a species' gain of Bader electrons overstates what the hole draws from the slab, most of all where its atom is bonded to the surface. A bond here is a distance within about 0.4 Å of the sum of two covalent radii.", "scale": "The calculation gives only differences, so each functional is made to match one measured line of each element, which no shift depends on: S 2p3/2 at 170.2 eV in H2S gas (as given by Jolly, 1980); F 1s at 694.31 eV in HF gas (as given by Beach, 1985); Ta 4f7/2 at 21.6 eV from the Fermi level in tantalum (as given by the X-Ray Data Booklet).", "known_errors": "Our lab check was on faces of metals, clean and with atoms or small molecules. r²SCAN missed 19 measured shifts of the substrate's own top atoms by 0.07 eV on average, or 20% of their mean size (RPBE by 0.06 eV and PBEsol by 0.06 eV), and by 0.1 at most, and had the right sign in 15 of the 15 of 0.2 eV or more. It missed 34 binding energies by 0.20 eV on average, or 0.05% (RPBE by 0.26 eV and PBEsol by 0.27 eV), and by 0.7 at most. In a change of those from one species or surface to another it missed by 0.29 eV, or 23% of the changes' mean size. That met our own marks. It had no case like this one, with such a species on this sort of substrate, so these values' errors may be larger. On the molecules by which we chose the PAW files, r²SCAN's shifts differed on average from those of all-electron PySCF, whose whole core relaxes, by 0.29 eV for S (6%; 6 molecules; 0.05 eV in the final-state part alone), 0.03 eV for F (3%; 8 molecules; 0.01 eV in the final-state part alone) and 0.19 eV for Ta (6%; 3 molecules; 0.07 eV in the final-state part alone). In tests on Al, Cu or Ru, a line moved by 0.02 eV on average and 0.07 at most with the holes twice as far apart, at the same coverage (6 holes, in PBEsol); by 0.01 eV on average and 0.02 at most with a finer k-mesh (6 holes, in PBEsol); by 0.04 eV on average and 0.14 at most with a cutoff of 600 eV and exact projectors (6 holes, in r²SCAN). At the top of a tall species the holes' distance moved one by 0.11 eV. No thicker slab of a metal was tested. No shift of a surface species from a free molecule was checked against measurements, and such a one also has the error of the face's vacuum level. The lines are for this coverage, and include the field of the species in the other cells. In three PBEsol tests outside metals, a quarter of the coverage moved a line by 0.14 to 0.37 eV, or 14 to 27% of the species' change to the vacuum level. A line also depends on its structure: bonds 0.02 Å shorter moved one molecule's Hf 4f by 0.22 eV.", "not_calculated": "The lines of 1 further sort of atom in or beside the species.", "substrate": {"about": "Its own lines are of a hole in a supercell of 64 atoms of the bulk crystal, at the slab's calculated lattice. The scales' crystals have lattices of their own, so even a pure metal's line can differ a little from the one that sets its scale.", "binding_energy_eV": {"Ta 4f7/2": {"r²SCAN": 21.57, "RPBE": 21.57, "PBEsol": 21.57}}, "clean_face's_work_function_eV": {"r²SCAN": 4.89, "RPBE": 4.66, "PBEsol": 4.88}, "work_function_with_the_species_in_r²SCAN_eV": 4.92}, "lines": [{"line": "S 2p3/2", "atom": "S1", "which_is": "S in FS, bonded to F, and to 4 Ta of the surface", "atoms_like_it_with_itself": 1, "bond_lengths_ang": {"F": [1.71], "surface Ta": [2.36, 2.36, 2.64, 2.66]}, "height_over_the_clean_face's_outermost_heavy_atom_ang": 1.5, "binding_energy_eV": {"r²SCAN": 163.18, "RPBE": 163.2, "PBEsol": 163.27}, "shifts": [{"from": "free SF6's S bonded to 6 F", "eV": {"r²SCAN": -12.02, "RPBE": -11.7, "PBEsol": -11.42}, "initial-state_part_in_r²SCAN_eV": -7.67, "final-state_part_in_r²SCAN_eV": -4.35}], "in_r²SCAN": {"bader_charge_without_and_with_the_hole_e": [-0.52, -0.51], "species'_gain_of_bader_electrons_with_the_hole": 0.92, "correction_for_the_hole's_images_already_included_eV": 0.0}}, {"line": "F 1s", "atom": "F2", "which_is": "F, bonded to 3 Ta of the surface", "atoms_like_it_with_itself": 5, "bond_lengths_ang": {"surface Ta": [2.2, 2.2, 2.25]}, "height_over_the_clean_face's_outermost_heavy_atom_ang": 1.4, "binding_energy_eV": {"r²SCAN": 685.49, "RPBE": 685.44, "PBEsol": 685.56}, "shifts": [{"from": "free SF6's F bonded to S", "eV": {"r²SCAN": -4.5, "RPBE": -4.49, "PBEsol": -4.36}, "initial-state_part_in_r²SCAN_eV": -0.56, "final-state_part_in_r²SCAN_eV": -3.94}], "in_r²SCAN": {"bader_charge_without_and_with_the_hole_e": [-0.77, -0.08], "species'_gain_of_bader_electrons_with_the_hole": 0.35, "range_of_the_like_atoms'_initial-state_shifts_from_this_one_eV": [-0.11, 0.13], "correction_for_the_hole's_images_already_included_eV": 0.0}}, {"line": "F 1s", "atom": "F3", "which_is": "F in FS, bonded to S", "atoms_like_it_with_itself": 1, "bond_lengths_ang": {"S": [1.71]}, "height_over_the_clean_face's_outermost_heavy_atom_ang": 3.2, "binding_energy_eV": {"r²SCAN": 683.45, "RPBE": 683.51, "PBEsol": 683.58}, "shifts": [{"from": "free SF6's F bonded to S", "eV": {"r²SCAN": -6.54, "RPBE": -6.41, "PBEsol": -6.33}, "initial-state_part_in_r²SCAN_eV": -1.88, "final-state_part_in_r²SCAN_eV": -4.66}], "in_r²SCAN": {"bader_charge_without_and_with_the_hole_e": [-0.61, -0.01], "species'_gain_of_bader_electrons_with_the_hole": 0.82, "correction_for_the_hole's_images_already_included_eV": -0.03}}, {"line": "Ta 4f7/2", "atom": "Ta4", "which_is": "surface Ta bonded to 10 Ta, and to 2 F and S of the species", "atoms_like_it_with_itself": 1, "bond_lengths_ang": {"Ta": "2.83 to 3.44", "species F": [2.26, 2.27], "species S": [2.66]}, "height_over_the_clean_face's_outermost_heavy_atom_ang": 0.1, "binding_energy_eV": {"r²SCAN": 22.75, "RPBE": 22.69, "PBEsol": 22.68}, "shifts": [{"from": "the substrate's own line", "eV": {"r²SCAN": 1.18, "RPBE": 1.12, "PBEsol": 1.12}, "initial-state_part_in_r²SCAN_eV": 1.32, "final-state_part_in_r²SCAN_eV": -0.14}], "in_r²SCAN": {"bader_charge_without_and_with_the_hole_e": [0.65, -0.01], "correction_for_the_hole's_images_already_included_eV": 0.0}}, {"line": "Ta 4f7/2", "atom": "Ta5", "which_is": "surface Ta bonded to 10 Ta, and to F and S of the species", "atoms_like_it_with_itself": 2, "bond_lengths_ang": {"Ta": "2.75 to 3.67", "species F": [2.21], "species S": [2.36]}, "height_over_the_clean_face's_outermost_heavy_atom_ang": 0.0, "binding_energy_eV": {"r²SCAN": 22.26, "RPBE": 22.21, "PBEsol": 22.2}, "shifts": [{"from": "the substrate's own line", "eV": {"r²SCAN": 0.7, "RPBE": 0.64, "PBEsol": 0.63}, "initial-state_part_in_r²SCAN_eV": 0.73, "final-state_part_in_r²SCAN_eV": -0.03}], "in_r²SCAN": {"bader_charge_without_and_with_the_hole_e": [0.43, -0.23], "correction_for_the_hole's_images_already_included_eV": 0.0}}, {"line": "Ta 4f7/2", "atom": "Ta6", "which_is": "surface Ta bonded to 10 Ta, and to 2 F of the species", "atoms_like_it_with_itself": 3, "bond_lengths_ang": {"Ta": "2.78 to 3.35", "species F": [2.2, 2.27]}, "height_over_the_clean_face's_outermost_heavy_atom_ang": 0.1, "binding_energy_eV": {"r²SCAN": 22.38, "RPBE": 22.34, "PBEsol": 22.34}, "shifts": [{"from": "the substrate's own line", "eV": {"r²SCAN": 0.81, "RPBE": 0.77, "PBEsol": 0.78}, "initial-state_part_in_r²SCAN_eV": 0.92, "final-state_part_in_r²SCAN_eV": -0.11}], "in_r²SCAN": {"bader_charge_without_and_with_the_hole_e": [0.31, -0.34], "correction_for_the_hole's_images_already_included_eV": 0.0}}, {"line": "Ta 4f7/2", "atom": "Ta7", "which_is": "surface Ta bonded to 10 Ta, and to F of the species", "atoms_like_it_with_itself": 5, "bond_lengths_ang": {"Ta": "2.77 to 3.36", "species F": [2.26]}, "height_over_the_clean_face's_outermost_heavy_atom_ang": 0.1, "binding_energy_eV": {"r²SCAN": 22.25, "RPBE": 22.21, "PBEsol": 22.22}, "shifts": [{"from": "the substrate's own line", "eV": {"r²SCAN": 0.69, "RPBE": 0.65, "PBEsol": 0.65}, "initial-state_part_in_r²SCAN_eV": 0.79, "final-state_part_in_r²SCAN_eV": -0.1}], "in_r²SCAN": {"bader_charge_without_and_with_the_hole_e": [0.12, -0.57], "range_of_the_like_atoms'_initial-state_shifts_from_this_one_eV": [-0.34, 0.02], "correction_for_the_hole's_images_already_included_eV": 0.0}}], "agreement_of_the_functionals": {"shifts_whose_sign_they_agree_on": 7, "shifts_whose_sign_they_disagree_on": 0, "their_mean_span": "0.17 eV, or 4% of the shifts' mean size"}, "clean_face's_top_atoms'_binding_energies_in_r²SCAN_eV": ["Ta bonded to 10 Ta, 0.0 Å deep: 21.91", "Ta bonded to 14 Ta, 2.2 Å deep: 21.58"], "structure": {"about": "In Å, with z along the outward normal. The atoms with lines are numbered, and the rest of the species and the slab's nearest atoms follow.", "cell_ang": [[11.41, 0.0, 0.0], [-3.803, 10.757, 0.0], [0.0, 0.0, 21.0]], "atoms": ["S1 0.00 0.00 0.00", "F2 4.44 -3.14 -0.15", "F3 0.06 -0.05 1.71", "Ta4 1.83 -1.31 -1.41", "Ta5 -1.00 -1.53 -1.50", "Ta6 4.00 1.21 -1.46", "Ta7 3.08 3.97 -1.44", "F 3.50 -0.53 -0.09", "F 1.70 -3.15 -0.09", "F 2.62 2.22 -0.08", "F -2.44 -2.48 -0.12", "Ta 3.01 -4.13 -1.50", "Ta 1.11 1.48 -1.47", "Ta 4.92 -1.46 -1.48", "Ta -2.76 -4.20 -1.47", "Ta -3.78 -1.39 -1.53", "Ta 5.86 -4.20 -1.54", "Ta 0.18 -4.13 -1.46", "Ta -1.78 1.31 -1.44", "Ta -1.82 -2.81 -3.79", "Ta 5.85 3.95 -1.55", "Ta 6.78 1.26 -1.53", "Ta 2.96 -0.06 -3.72", "Ta 3.93 5.28 -3.78", "Ta 1.03 -2.75 -3.71", "Ta 4.90 2.60 -3.78", "Ta 2.06 2.64 -3.79", "Ta 0.10 -0.07 -3.79", "Ta 0.06 4.02 -1.58", "Ta -2.75 -0.07 -3.74", "Ta 5.82 -0.08 -3.77", "Ta 1.08 5.30 -3.79", "Ta 3.91 -2.76 -3.74"]}, "run_times": ["the ground state of a slab in VASP, in PBEsol and then RPBE and then r²SCAN (71 atoms): 2,015 s on 16 vCPUs (Intel Xeon).", "a core hole of a slab in VASP, in PBEsol and then RPBE and then r²SCAN, 7 runs (71 atoms): 1,877 to 3,105 s each on 16 vCPUs (AMD EPYC, Intel Xeon)."]}